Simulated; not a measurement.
{"formula": "CaGaN", "space_group": "P4/nmm", "property": "dilute substitutional solute", "of": {"solute": "Si"}, "method": {"name": "r²SCAN supercell, relaxed in a fixed cell and corrected for its strain", "program": "dft", "known_error": "In pure non-magnetic metals, plain r²SCAN missed 22 measured heats of solution by 0.13 eV on average and up to 0.5, 32 changes of volume by 0.6 Å³ and up to 3.8, with transition metals' the worst, and 18 bindings with a vacancy by 0.07 eV and up to 0.2, and all three heats at saturation were 0.3 to 0.7 eV too high; no compound was checked."}, "notes": ["One atom of Si took the place of one of Ga or Ca or N in a supercell of 48 atoms that repeats every 10.1 Å, and the atoms were relaxed in the fixed cell. Each of three unlike sites was calculated."], "caution": "Some of these results are doubtful; see the notes after them.", "structure": {"origin_choice": 2, "cell": {"a": 3.562, "c": 7.503}, "sites": [["Ca", "2c", 0.25, 0.25, 0.1488], ["Ga", "2c", 0.25, 0.25, 0.5822], ["N", "2c", 0.25, 0.25, 0.8276]], "relaxed_in": "r²SCAN", "starting_structure": "a measured one from the Crystallography Open Database"}, "values": {"replaces": "Ga", "heat_of_solution_from_its_element_eV": -0.84, "chemical_potential_of_the_replaced_atom_for_that_heat_from_its_element_eV": -0.5, "heat_of_solution_at_saturation_eV": 1.84, "change_of_volume_Å3_per_solute_atom": -3.2}, "ground_state": {"method": "r²SCAN", "program": "dft", "energy_above_hull_meV_per_atom": 0, "magnetic_order": "none"}, "notes_on_the_results": {"notes": ["Its heat of solution on Ga is −0.84 eV, counted from Si (space group Fd-3m), so dissolving it gives off heat. That is for the growth of the host that favours the solute most, with a chemical potential, counted from the element at 0 K, of −0.50 eV for Ga, in equilibrium with solid Ca₃GaN₃ from the Materials Project. The heat would be 0.32 eV on Ca and 3.07 eV on N, in the growth that favours each. So those differences needn't be site preferences. The Si prefers the site of Ga to that of Ca by 1.63 eV where the host is grown poorest in Ga, the site of Ga to that of Ca by 0.92 eV where it is poorest in Ca, and the site of Ga to that of Ca by 1.55 eV where it is poorest in N. At saturation the heat on Ga is 1.84 eV, with chemical potentials, counted from the elements at 0 K, of −2.44 eV for Si and −0.26 eV for Ga, in equilibrium with solid CaGa₂ from the Materials Project, solid GaN from the Materials Project and solid Ca₅Si₂N₆ from the Materials Project. The higher the heat at saturation, the less dissolves.", "With the Si on Ga, relaxing moves the nearest atom, N, by 0.15 Å inwards. The Si stays on the site, and as nearest neighbours has 1 N at 1.68 Å. By the cell's stress and the host's bulk modulus, each atom of Si would shrink the crystal by 3.2 Å³, or 20% of a mean atom's volume. This state has no moments, and no run started with one on the solute.", "On Ca the Si would change the volume by −10.4 Å³, ends 0.65 Å off the site, and has 4 N at 1.82 Å. On N it would change the volume by +22.2 Å³, and has 1 Ga at 2.18 Å.", "No site between the atoms was calculated. Each cell was relaxed again after the Si had been pushed 0.3 Å off its place, so that no symmetry could hold it. That lowered the cell's energy by 1.00 eV for the lone Si on Ca, and the results above are for that form. A lower form may still have been missed. Zero-point motion and the entropy of vibrations are left out."]}, "run_times": {"this_property": ["Choice of a supercell: 4 s on 16 vCPUs (AMD EPYC).", "r²SCAN single point, 3 runs (6 atoms, 1,600 k-points): 12 to 13 s each on 4 vCPUs (AMD EPYC), summing to 37 s.", "r²SCAN single point, 4 runs (48 atoms, 200 k-points): 53 s to 3.1 min each on 16 vCPUs (AMD EPYC), summing to 5.8 min.", "r²SCAN relaxation in a fixed cell, 10 runs (48 atoms, 3×3×3 k-mesh): from 21 s (11 steps) to 62 s (8 steps) on 16 vCPUs (AMD EPYC), summing to 5.7 min.", "Together these used 3.1 vCPU-hours.", "Its runs, timed or not, include those on the perfect crystal, but not any shared ones behind its elements' energies and its competing phases."]}}